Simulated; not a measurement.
{"formula": "MgCoGaO4", "space_group": "P4_122", "property": "lattice thermal conductivity", "of": {"temperature_K": 300}, "method": {"name": "the phonons' Boltzmann equation with three-phonon, four-phonon and isotope scattering, and wave-like tunnelling between branches, on forces from r²SCAN+U", "program": "The DFT code, phono3py 4.13 and FourPhonon 1.3, with our own scripts for the force constants", "known_error": "In our test of r²SCAN near 300 K on 44 crystals that are bonded in three dimensions, it lay typically 13% above single crystals' measured values and 50% above polycrystals', and one in ten was off by a factor of 2."}, "notes": ["The conductivity is a mean over directions, for the perfect lattice as it is at 0 K, whether or not that survives to this temperature.", "The force constants were fitted to the forces in 50 randomly displaced supercells, with Born charges found by perturbation theory with r²SCAN+U.", "The strongest bonds set the cubic forces' share, which says little of a loosely held atom.", "The carriers' medians are weighted by the heat that each mode carries, and that of the free path needn't be the product of the other two. These medians follow whichever modes still carry the heat, so more scattering can raise them.", "Branches are counted from the lowest at each wavevector.", "The phonons' mesh has 245 wavevectors, and a listed mode's share of the heat is that of all its equivalent wavevectors together. The modes nearest Γ also stand for the longer waves that the mesh misses, so their shares, and those of the lowest frequencies, depend on the mesh.", "Tunnelling between branches is in the conductivity, and is left out of the shares of the heat and of the medians.", "The grains' walls are taken to scatter every phonon. The values by axis within one grain include tunnelling.", "The crystal is taken as perfectly ordered, and any mixing of its elements on one kind of site, as in a solid solution, would usually lower the conductivity, and greatly if their masses differ widely.", "An element's sites are numbered in the order in which the structure lists them.", "Wavevectors q are in the reciprocal axes of the conventional cell.", "The remaining notes are on the crystal's structure and ground state.", "In a compound of low-spin Fe, Co or Ni without moments, the gap in r²SCAN+U can be too wide as well as too narrow."], "values": {"conductivity_W_per_m_K": 53, "conductivity_by_axis_W_per_m_K": {"a": 51, "b": 51, "c": 56}, "isotopically_pure_conductivity_W_per_m_K": 54, "conductivity_in_100_nm_grains_W_per_m_K": 19, "conductivity_by_axis_within_one_100_nm_grain_W_per_m_K": {"a": 18, "b": 18, "c": 20}, "frequency_below_which_heat_is_carried_in_100_nm_grains_cm-1": {"50%": 135, "90%": 279}, "percent_of_heat_by_the_lowest_three_branches_in_100_nm_grains": 54, "lattice_thermal_diffusivity_mm2_per_s": 18, "isochoric_heat_capacity_MJ_per_m3_K": 2.99, "heat_carriers": {"median_free_path_nm": 210, "median_speed_km_per_s": 4.4, "median_lifetime_ps": 45, "percent_of_heat_capacity_that_carries_half_the_heat": 0.77}, "frequency_below_which_heat_is_carried_cm-1": {"50%": 91, "90%": 177}, "percent_of_heat_by_frequency_cm-1": {"0 to 50": 16, "50 to 100": 41, "100 to 150": 25, "150 to 200": 9, "200 to 250": 2, "250 to 300": 3, "over 300": 3}, "percent_of_heat_by_branch": {"1": 22, "2": 34, "3": 21, "4": 7, "5": 4, "6": 1, "7 to 84": 11}, "modes_that_carry_the_most_heat": [{"branch": 2, "at": "q = (1/7, 0, 0)", "equivalent_wavevectors": 4, "frequency_cm-1": 40, "speed_km_per_s": 4.8, "lifetime_ps": 310, "percent_of_heat": 6.3}, {"branch": 3, "at": "q = (1/7, 0, 0)", "equivalent_wavevectors": 4, "frequency_cm-1": 67, "speed_km_per_s": 8.0, "lifetime_ps": 95, "percent_of_heat": 5.3}, {"branch": 3, "at": "q = (1/7, 0, 1/5)", "equivalent_wavevectors": 8, "frequency_cm-1": 96, "speed_km_per_s": 8.0, "lifetime_ps": 50, "percent_of_heat": 4.8}, {"branch": 1, "at": "q = (0, 0, 1/5)", "equivalent_wavevectors": 2, "frequency_cm-1": 38, "speed_km_per_s": 4.8, "lifetime_ps": 320, "percent_of_heat": 3.3}, {"branch": 2, "at": "q = (0, 0, 1/5)", "equivalent_wavevectors": 2, "frequency_cm-1": 41, "speed_km_per_s": 4.7, "lifetime_ps": 300, "percent_of_heat": 2.9}, {"branch": 2, "at": "q = (1/7, 0, 1/5)", "equivalent_wavevectors": 8, "frequency_cm-1": 51, "speed_km_per_s": 4.3, "lifetime_ps": 100, "percent_of_heat": 2.9}, {"branch": 2, "at": "q = (1/7, 1/7, 1/5)", "equivalent_wavevectors": 8, "frequency_cm-1": 68, "speed_km_per_s": 4.7, "lifetime_ps": 94, "percent_of_heat": 2.8}, {"branch": 3, "at": "q = (1/7, 1/7, 1/5)", "equivalent_wavevectors": 8, "frequency_cm-1": 114, "speed_km_per_s": 7.5, "lifetime_ps": 33, "percent_of_heat": 2.5}], "heat_capacity_weighted_anharmonic_linewidth_percent_of_frequency": 0.41, "cubic_forces_at_classical_thermal_displacements_percent_of_harmonic": 14, "four_phonon_percent_of_heat_carrying_phonons_scattering": 2, "tunnelling_percent_of_conductivity": 1}, "structure": {"cell": {"a": 5.767, "c": 8.107}, "sites": [["Mg", "4a", 0, 0.2508, 0], ["Co", "4b", 0.5, 0.252, 0], ["Ga", "4c", 0.2534, 0.2534, 0.375], ["O", "8d", 0.017, 0.2628, 0.7485], ["O", "8d", 0.2628, 0.4863, 0.9863]], "relaxed_in": "r²SCAN+U (U = 2.3 eV on Co)", "starting_structure": "a calculated one from the Open Quantum Materials Database"}, "ground_state": {"method": "r²SCAN+U", "program": "dft", "energy_above_hull_meV_per_atom": 0, "magnetic_order": "none"}, "notes_on_the_results": {"notes": ["The conductivity would be 2% higher without four-phonon scattering, and unchanged in the relaxation-time approximation.", "Our own correction for the longest sound waves, which phono3py's mesh samples poorly, gives 17% of the conductivity.", "By the fitted force constants, the lowest optical mode at Γ is 155 cm⁻¹, moving the atoms mostly perpendicular to c, with 55% of its kinetic energy on Ga, 18% on O and 17% on Co; and the lowest mode of the waves that double the cell, at Z, is 96 cm⁻¹, moving the atoms mostly perpendicular to c, with 36% of its kinetic energy on Ga, 27% on O (14% on O2 and 14% on O1), 26% on Co and 11% on Mg. A mode can be low because its atoms are heavy, so these shares needn't show which atom is held most loosely.", "A separate calculation of its harmonic spectrum, by frozen waves, found no imaginary mode at its own wavevectors."]}, "run_times": {"this_property": ["Drawing of randomly displaced supercells: 3 s on 4 vCPUs (AMD EPYC).", "r²SCAN+U single point, 54 runs: from 13 s (112 atoms, 6 k-points) to 70 s (140 atoms, 2×2×2 k-mesh) on 16 vCPUs, summing to 28 min.", "r²SCAN+U DFPT permittivity and Born charges with their ground state (28 atoms, 64 k-points, further k-points of its own for the field's response): 43 s on 16 vCPUs (Intel Xeon).", "phono3py and FourPhonon, phonon Boltzmann transport with three-phonon scattering and randomly sampled four-phonon processes, after a fit of force constants to given forces (28 atoms, 245 three-phonon q-points): 4.2 min on 16 vCPUs (AMD EPYC).", "Together these used 8.9 vCPU-hours."]}}